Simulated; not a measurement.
{"subject": "Diffusion of one Ru adatom on Ta(110) with Cu in a quarter of its top layer", "series": ["Adatoms on Ta(110) with Cu in a quarter of its top layer, in which the adatom changes", "Ru adatoms on Ta(110), with a solute in a quarter of its top layer, in which the solute changes"], "substrate": "The cell has Cu₄Ta₆₀ and one adatom, in 11.41 × 11.41 Å at 109°, and is 22.5 Å high. It was cut from the bcc crystal (a = 3.294 Å in r²SCAN+rVV10), with close-packed rows along x, and its lowest 32 atoms are held. The added element's arrangement is a chosen model, p(2×2), and wasn't compared with others, such as mixed, clustered or misfitted ones. The clean slab was relaxed in each semilocal method, also from one random shake, which found nothing lower by over 0.02 eV. No other reconstruction was tried, whatever the real face does.", "method": {"r²SCAN+rVV10": "Plane-wave PAW in the DFT code, with a cutoff of 450 eV (the middle of a smooth one), 3 × 3 k-points centred on Γ, Gaussian smearing of 0.15 eV extrapolated to zero, and a dipole correction. Spin is collinear, with a free moment. Each site and saddle is converged to 0.03 eV/Å on DFT's own forces, and each saddle's DFT curvature along its path is negative or nearly zero, unless a doubt says otherwise. Forces had an SCF tolerance of 1e-6 eV an atom, which is looser than the default. Each energy had the default, and the program's search for lower electronic states.", "PBEsol": "Converged in the same way at its own lattice constant (-0.4%), with a cutoff of 420 eV. Its points began at r²SCAN+rVV10's, and it had no search of its own for other sites or paths.", "RPBE": "Converged in the same way at its own lattice constant (+1.4%), with a cutoff of 420 eV. r²SCAN+rVV10's points didn't give its barriers, so it had a search of its own, from those paths.", "search": "The learned potential PET-MAD-S v1.6.0 and then PET-OMAD-S v1.0.0, corrected to this case's 38 r²SCAN+rVV10 points, proposed the structures. From 13 unlike places it found 2 sites and traced 5 paths between sites, and 5 exchanges with one surface atom, of which DFT followed the lowest if it came within about 0.6 eV of the hops. Every energy here is DFT's, but which sites a saddle joins, and the stability of each point in other directions, rest on that corrected potential.", "left_out": "The energies have no zero-point or thermal part, and no spin–orbit coupling. The cell is neutral, and the surface has no defects but those named."}, "known_errors": ["No measurement on a strained, capped, alloyed or partly covered metal was compared. Against 87 measured barriers on flat faces, mostly of metals, r²SCAN+rVV10's median error is 26% (0.08 eV), more often too high than too low, which misses our mark of 20%. Between cases that share an adatom or a substrate and differ by over 0.1 eV, it has the right order in 169 of 186 pairs, with a mean error of 47% of the mean difference. The measurements have errors too, and those of different laboratories sometimes differ severalfold. On the 67 that all three have, the median errors are 25% in r²SCAN+rVV10, 26% in PBEsol and 19% in RPBE.", "Against 26 measured adsorption energies of metal atoms, nearly all on metals, r²SCAN+rVV10's median error is 26% (0.53 eV; always guessing the measured median gives 15%), and it binds too strongly in 21. That misses our mark of 10%.", "A harder search from other starts, begun on another potential, was made for 24 random cases of this sort. It changed none of 31 barriers by over 0.03 eV, and 2 more had a value in only one of the searches. Rearranged structures are only met by chance, and it met one over 0.1 eV below the usual search's lowest in 1 of those cases. In one its lowest site was 1.6 eV (20%) higher.", "In 15 random cases on flat metals, two more layers with a finer k-mesh and more vacuum changed barriers by a mean of 0.01 eV (2% of their mean size) and at most 0.03 eV, and adsorption energies by a mean of 0.04 eV (1% or less of their mean size) and at most 0.14 eV. In 1 case the larger cell gave no barrier. In one more the two cells' lowest sites were unlike structures, 2.8 eV apart.", "In 11 random cases on flat metals, a wider cell changed barriers by a mean of 0.01 eV (3% of their mean size) and at most 0.07 eV, and adsorption energies by a mean of 0.04 eV (1% of their mean size) and at most 0.11 eV. In one more the two cells' lowest sites were unlike structures, 1.1 eV apart."], "meanings": "An adsorption energy is from the clean slab and the free atom, and is negative where the atom binds. A barrier for hopping is the highest saddle on the lowest route that was found from the adatom's lowest site to a copy of it, less that site's energy. A structure counts as rearranged, and not as a site, if an atom of the slab has left its place, or if the adatom lies over 2 Å below where it would touch the slab from above (by covalent radii). In an exchange the adatom takes a surface atom's place, and that atom becomes the adatom. Its barrier also counts from the lowest site.", "energies_eV": {"barrier for hopping, in the easiest direction": {"r²SCAN+rVV10": 1.094, "PBEsol": 1.078, "RPBE": 0.939}, "barrier for exchange with a surface atom": {"r²SCAN+rVV10": 0.593, "PBEsol": 0.596, "RPBE": 0.827}, "adsorption energy": {"r²SCAN+rVV10": -6.551, "PBEsol": -7.396, "RPBE": -6.007}, "energy after an exchange, from the adatom's lowest site": {"r²SCAN+rVV10": -1.099}}, "agreement_between_methods": ["The barrier for hopping spans 0.155 eV among these 3 methods, or 15% of their mean size.", "The adsorption energy spans 1.389 eV among these 3 methods, or 21% of their mean size.", "Of the easiest hop and exchange, exchange is lower in r²SCAN+rVV10, PBEsol and RPBE.", "They agree on the sign of each energy that more than one of them gives."], "rates_per_second": {"about": "At 25, 100, 250 and 400 °C, for crossing one copy of that saddle from the site that its barrier counts from, by transition-state theory with no tunnelling or recrossing. Every method takes r²SCAN+rVV10's prefactors, which treat the adatom alone, on a held slab, as a quantum harmonic oscillator. The prefactors haven't been checked against measurements, and an error of 0.1 eV in a barrier changes a rate 49-fold at 25 °C and 5.6-fold at 400 °C.", "hopping, in the easiest direction": {"prefactor": "3.3e12, 3.3e12, 3.3e12, 3.3e12 (from vibrations of 3.5, 4.6 and 5.7 THz at the site, and 4.0 and 6.8 THz across the saddle)", "r²SCAN+rVV10": "1.1e-6, 5.6e-3, 9.6e1, 2.1e4", "PBEsol": "2.0e-6, 9.2e-3, 1.4e2, 2.8e4", "RPBE": "4.5e-4, 6.9e-1, 3.0e3, 3.1e5", "fastest_over_slowest": "4.2e2, 1.2e2, 31, 14"}, "exchange with a surface atom": {"prefactor": "3.3e12, 3.3e12, 3.3e12, 3.3e12 (assumed to be that for hopping in the easiest direction, so these rates may be tenfold off or more)", "r²SCAN+rVV10": "3.2e2, 3.3e4, 6.4e6, 1.2e8", "PBEsol": "2.8e2, 3.0e4, 6.0e6, 1.1e8", "RPBE": "3.5e-2, 2.3e1, 3.6e4, 2.1e6", "fastest_over_slowest": "9.0e3, 1.4e3, 1.8e2, 56"}}, "routes_in_r²SCAN+rVV10": {"barrier for hopping, in the easiest direction": "Routes of this height span the whole plane. On the corrected potential one of them has 2 moves, of 2.4 and 3.4 Å, and advances by (-5.7, 0.0) Å.", "barrier for exchange with a surface atom": "On the corrected potential the Cu atom that is pushed out ends 3.2 Å from where the adatom was."}, "sites_and_saddles_in_r²SCAN+rVV10": {"lowest site": {"place": "a long bridge (the lattice's own site)", "nearest_neighbours_A": "1 Ta at 2.39, 1 Cu at 2.48, 2 Ta at 2.53", "height_over_the_clean_slab's_outermost_atom_A": 1.26, "most_displaced_atom_of_the_slab": "Ta, by 0.42 Å", "adatom's_Bader_charge_e": -0.93, "adatom's_Hirshfeld_moment_muB": 0.0, "change_in_the_work_function_eV": -0.14, "atoms_around_the_adatom_A": "Ru 0.00 0.00 0.00; Ta 1.16 1.64 -1.29; Cu -1.16 -1.64 -1.45; Ta 1.74 -1.31 -1.28; Ta -1.82 1.21 -1.28; Ta -0.02 -0.03 -3.38"}, "saddle of the hop": {"energy_over_the_lowest_site_eV": 1.094, "place": "0.2 Å from a short bridge", "nearest_neighbours_A": "1 Ta at 2.33, 1 Ta at 2.35", "height_over_the_clean_slab's_outermost_atom_A": 1.74, "most_displaced_atom_of_the_slab": "Ta, by 0.14 Å", "adatom's_Bader_charge_e": -0.78, "adatom's_Hirshfeld_moment_muB": 0.0, "change_in_the_work_function_eV": -0.14, "adatom's_rough_share_of_the_motion_along_the_path": 0.87, "atoms_around_the_adatom_A": "Ru 0.00 0.00 0.00; Ta 0.73 -1.33 -1.77; Ta -0.33 1.49 -1.78; Cu -2.09 -1.26 -1.87; Ta 2.50 1.34 -1.71; Ta -3.16 1.39 -1.79"}, "saddle of the exchange": {"energy_over_the_lowest_site_eV": 0.593, "nearest_neighbours_A": "1 Cu at 2.32, 1 Ta at 2.44, 2 Ta at 2.53, 1 Ta at 2.56", "height_over_the_clean_slab's_outermost_atom_A": 0.43, "most_displaced_atom_of_the_slab": "Cu, by 1.07 Å, with its neighbours 1 Ru at 2.32, 1 Ta at 2.53, 1 Ta at 2.56, 1 Ta at 2.57, 1 Ta at 2.60 Å", "adatom's_Bader_charge_e": -1.15, "adatom's_Hirshfeld_moment_muB": 0.0, "change_in_the_work_function_eV": 0.13, "adatom's_rough_share_of_the_motion_along_the_path": 0.27, "atoms_around_the_adatom_A": "Ru 0.00 0.00 0.00; Cu 1.32 1.90 -0.23; Ta -1.40 -1.97 -0.29; Ta 1.59 -1.91 -0.43; Ta -2.34 0.87 -0.43; Ta -0.26 -0.36 -2.52; Ta 2.62 -0.25 -2.56; Ta -1.11 2.40 -2.56; Ta 3.79 1.24 -0.46; Ta -0.11 4.00 -0.46; Ta 1.77 2.51 -2.65; Ta 0.71 -3.01 -2.68; Ta -3.08 -0.33 -2.68"}, "end of the exchange": {"energy_over_the_lowest_site_eV": -1.099, "nearest_neighbours_A": "1 Cu at 2.52, 1 Ta at 2.61, 1 Ta at 2.67, 2 Ta at 2.73, 2 Ta at 2.75", "height_over_the_clean_slab's_outermost_atom_A": -0.16, "most_displaced_atom_of_the_slab": "Cu, by 2.50 Å, with its neighbours 1 Ru at 2.52, 1 Ta at 2.57, 2 Ta at 2.79 Å", "place": "in the place of the atom that it pushed out", "adatom's_Bader_charge_e": -1.31, "adatom's_Hirshfeld_moment_muB": 0.0, "change_in_the_work_function_eV": -0.06, "atoms_around_the_adatom_A": "Ru 0.00 0.00 0.00; Cu 0.93 1.32 1.93; Ta -0.90 -1.28 -2.09; Ta 0.98 1.39 -2.06; Ta -2.73 0.06 0.14; Ta 0.97 -2.55 0.14; Ta -0.81 2.62 0.18; Ta 2.74 0.10 0.18; Ta -1.88 1.42 -2.09; Ta 1.97 -1.30 -2.09; Ta -1.86 -2.64 0.15; Ta 2.01 2.84 0.17"}, "other site 1": {"energy_over_the_lowest_site_eV": 0.125, "place": "0.2 Å from a threefold site", "nearest_neighbours_A": "2 Ta at 2.42, 1 Ta at 2.48", "height_over_the_clean_slab's_outermost_atom_A": 1.66, "most_displaced_atom_of_the_slab": "Ta, by 0.17 Å", "adatom's_Bader_charge_e": -0.93, "adatom's_Hirshfeld_moment_muB": 0.0, "change_in_the_work_function_eV": -0.12, "atoms_around_the_adatom_A": "Ru 0.00 0.00 0.00; Ta -1.35 -1.03 -1.72; Ta 0.52 1.62 -1.72; Ta 1.57 -1.11 -1.57; Cu -2.30 1.63 -1.82; Ta -0.45 0.32 -3.97"}}, "in_the_other_searches": {"RPBE": {"lowest site": {"place": "0.2 Å from a threefold site", "nearest_neighbours_A": "2 Ta at 2.46, 1 Ta at 2.51", "size_of_the_adatom's_moment_muB": 0.0}, "saddle of the easiest hop": {"place": "0.2 Å from a short bridge", "nearest_neighbours_A": "1 Ta at 2.37, 1 Ta at 2.39", "size_of_the_adatom's_moment_muB": 0.0}}}, "clean_surface": {"work_function_eV": {"r²SCAN+rVV10": 4.48, "PBEsol": 4.44, "RPBE": 4.19}, "top_layer's_d_band_centre_from_the_Fermi_level_eV": {"r²SCAN+rVV10": {"Cu": -2.94, "Ta": 1.08}}}, "free_atom": {"moment_muB": {"r²SCAN+rVV10": 4.0, "PBEsol": 4.0, "RPBE": 4.0}}, "run_times": ["r²SCAN+rVV10 relaxation of a bulk metal in the DFT code (1 atoms): 12 s on 8 vCPUs (AMD EPYC).", "r²SCAN+rVV10 relaxation of a clean slab (64 atoms): 868 s on 16 vCPUs (AMD EPYC).", "search for sites and paths on the learned potential PET-MAD-S v1.6.0 (65 atoms): 390 s on 8 vCPUs (AMD EPYC).", "r²SCAN+rVV10 single points that steer the search in the DFT code, 9 runs (65 atoms): 183 to 2,402 s each on 16 vCPUs (AMD EPYC, AMD EPYC 9755, Intel Xeon).", "search for sites and paths on the learned potential PET-OMAD-S v1.0.0, corrected to the DFT points so far, 11 runs (65 atoms): 241 to 478 s each on 8 vCPUs (AMD EPYC, Intel Xeon).", "r²SCAN+rVV10 points that settle a minimum, and its search for lower states, in the DFT code, 3 runs (65 atoms): 2,369 to 5,139 s each on 16 vCPUs (Intel Xeon).", "r²SCAN+rVV10 points that settle a saddle, and its search for lower states, in the DFT code, 4 runs (65 atoms): 2,073 to 3,388 s each on 16 vCPUs (AMD EPYC, Intel Xeon, Intel Xeon 6975P-C).", "r²SCAN+rVV10 single point of a clean slab, with the search for lower states, in the DFT code (64 atoms): 2,420 s on 16 vCPUs (Intel Xeon).", "r²SCAN+rVV10 states of a free atom in the DFT code (1 atoms): 40 s on 8 vCPUs (AMD EPYC).", "r²SCAN+rVV10 single points for the adatom's vibrations in the DFT code, 2 runs (65 atoms): 524 to 560 s each on 16 vCPUs (AMD EPYC, Intel Xeon 6975P-C).", "PBEsol relaxation of a bulk metal in the DFT code (1 atoms): 8 s on 8 vCPUs (AMD EPYC).", "PBEsol relaxation of a clean slab, 2 runs (64 atoms): 83 to 957 s each on 16 vCPUs (Intel Xeon).", "PBEsol single point of a clean slab, with the search for lower states, in the DFT code (64 atoms): 557 s on 16 vCPUs (Intel Xeon).", "PBEsol states of a free atom in the DFT code (1 atoms): 14 s on 8 vCPUs (AMD EPYC).", "PBEsol points that settle a minimum, and its search for lower states, in the DFT code, 2 runs (65 atoms): 731 to 939 s each on 16 vCPUs (AMD EPYC, Intel Xeon).", "PBEsol points that settle a saddle, and its search for lower states, in the DFT code, 3 runs (65 atoms): 804 to 1,709 s each on 16 vCPUs (AMD EPYC, AMD EPYC 9R45, Intel Xeon).", "RPBE relaxation of a bulk metal in the DFT code (1 atoms): 9 s on 8 vCPUs (AMD EPYC).", "RPBE relaxation of a clean slab, 2 runs (64 atoms): 43 to 898 s each on 16 vCPUs (AMD EPYC, Intel Xeon 6975P-C).", "RPBE single point of a clean slab, with the search for lower states, in the DFT code (64 atoms): 1,324 s on 16 vCPUs (AMD EPYC 9755).", "RPBE states of a free atom in the DFT code (1 atoms): 16 s on 8 vCPUs (AMD EPYC).", "RPBE points that settle a minimum, and its search for lower states, in the DFT code, 3 runs (65 atoms): 975 to 1,611 s each on 16 vCPUs (AMD EPYC 9755, Intel Xeon, Intel Xeon 6975P-C).", "RPBE points that settle a saddle, and its search for lower states, in the DFT code, 3 runs (65 atoms): 957 to 2,433 s each on 16 vCPUs (AMD EPYC, AMD EPYC 9755, Intel Xeon 6975P-C).", "RPBE single points that steer the search in the DFT code, 3 runs (65 atoms): 148 to 486 s each on 16 vCPUs (AMD EPYC, AMD EPYC 9755, Intel Xeon 6975P-C).", "RPBE single points that steer the search in the DFT code (65 atoms): 11 s on one H100.", "RPBE points that settle a saddle, and its search for lower states, in the DFT code (65 atoms): 52 s on one H100."]}